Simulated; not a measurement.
{"step": "a step that breaks H236–H237 and forms Si117–H236 and O183–H237, which the search gave in place of Si–O + H₂ → Si–H + H–O", "site": "one of the stack's own Si–O bonds", "place": "0.0 Å into the amorphous SiO₂ from interface 1, strained Si₀.₇₅Ge₀.₂₅(110) under nitrided SiO₂", "stack": "nitrided SiO₂ on strained Si₀.₇₅Ge₀.₂₅(110)", "model": "The clean cell has 235 atoms and is 10.9 × 11.5 Å in the plane. It repeats 19 Å of Si₀.₇₅Ge₀.₂₅ and 13 Å of amorphous SiO₂, with no vacuum. In the plane the Si₀.₇₅Ge₀.₂₅ has r²SCAN's lattice constant of Si (a = 5.444 Å). The alloy has its share of Ge in each plane, at random, but its atoms that bond to the film's anions are all Si, and so are those that bear H. Its band edges are those of a 16-atom cell, which in r²SCAN lay within 0.06 eV (about 10% of the gap) of the mean of six random 64-atom ones. The film is one small, fully bonded network of about 2.3 g/cm³, which stands in for the glass. It has five N atoms near interface 1 and three near interface 2, but its band edges and permittivity are taken as the pure oxide's. The channel's atoms with one, two and three bonds to O or N number 11, 0 and 0 at interface 1, and 10, 0 and 1 at interface 2. The cell has the bonds of a model of nitrided SiO₂ on Si(110). That is one of 48 networks that were annealed by switching bonds under a model of springs, with four H atoms on chosen sorts of site. The learned potential PET-MAD relaxed the lowest, and r²SCAN chose among eight for a low energy, a clean gap, a small field in the channel and a usual density. The cell was aged until 47 anneals and pushes with PET-MAD proposed nothing that r²SCAN put 0.01 eV lower. r²SCAN then relaxed its atoms and its period. A real interface has many local structures, and this is only one.", "method": "Plane-wave PAW DFT in our DFT code, with waves that fade out about a cutoff of 510 eV and end at 561, the one k-point (¼, ¼, ¼) and 0.01 eV of Gaussian smearing. A model of springs sketched routes for this step, with its possible partners and the sides from which they meet. PET-MAD and another learned potential followed those, and proposed 4 routes. The meta-GGA r²SCAN took a single point at each one's top, and relaxed the ends of each, with all atoms free in a fixed lattice. It ran a climbing-image nudged elastic band of five inner images on 2 of them, and the one with about the lowest top is given, with a preference for the named bonds and for low ends. The screened hybrid HSE06 then relaxed that route's ends and band again. The values in the double range-separated hybrid HISS are single points on HSE06's structures. The values in r²SCAN+rVV10 and the GGA RPBE are single points on r²SCAN's structures. The periodic images of each stage's fitted dipole are removed by this study's own model of layered dielectrics. Every functional's start, top and end were solved with a search for lower electronic states. This is one step at one site of one model, and another mechanism can be lower. The energies have no vibrations, tunnelling or temperature.", "known_errors": "Against 10 measured activation energies of H₂'s reaction with dangling bonds and of the H's loss, with zero-point terms, HSE06 was 0.35 eV off on average (16% of their size). That missed our marks, but beat predicting no change between like cases. The others' mean misses were: HISS 0.36 eV (17%), r²SCAN 0.39 eV (18%). At the Si and Ge of a channel, its barriers counted from H₂ in the gas were on average 0.33 eV too low (21%), and its energies to free an H atom 0.48 eV too high (18%). Some of the measured barriers count from H₂ dissolved in the oxide, which could move that first error by 0.1 eV (6%) either way. Those are all in Si, SiGe, SiC or SiO₂, and no other material's, passivant's or step's energy was checked. In 162 cases drawn at random, a wider search from another seed found a top over 0.1 eV lower in r²SCAN for 11, by up to 1.05 eV (65% of its barrier). In 124 cases, VASP's r²SCAN barrier on the same structures differed by 0.01 eV on average (0.9%).", "notes": ["The path was begun for the named step, so a more direct one between these ends can be much lower.", "In HSE06 and r²SCAN the step between the relaxed ends differs from its name, as Si117–O183 is bonded at both ends."], "conventions": "The reaction energy is the end's less the start's. Each is this route's own local minimum, with the reactants or the products side by side, and their lowest form can lie well under it. Atoms keep their numbers in the clean stack, but for added ones and the site's own H, which follow those, and z runs across the layers. Each near atom is given in one periodic image, so a bond may cross the cell's edge. An IAO charge is an atom's charge in our DFT code's intrinsic atomic orbitals.", "bonds_in_HSE06": {"broken": ["H236–H237"], "formed": ["Si117–H236", "O183–H237"]}, "barrier_eV": {"HSE06": 1.75, "HISS": 1.91, "r²SCAN": 1.79, "r²SCAN+rVV10": 1.78, "RPBE": 1.73}, "reverse_barrier_eV": {"HSE06": 0.6, "HISS": 0.7, "r²SCAN": 0.55, "r²SCAN+rVV10": 0.55, "RPBE": 0.5}, "reaction_energy_eV": {"HSE06": 1.15, "HISS": 1.21, "r²SCAN": 1.25, "r²SCAN+rVV10": 1.23, "RPBE": 1.23}, "eV over the neutral site alone and H₂ in the gas": {"start": {"HSE06": 0.54, "HISS": 0.48, "r²SCAN": 0.48, "r²SCAN+rVV10": 0.38, "RPBE": 0.82}, "top": {"HSE06": 2.29, "HISS": 2.39, "r²SCAN": 2.27, "r²SCAN+rVV10": 2.17, "RPBE": 2.55}, "end": {"HSE06": 1.69, "HISS": 1.69, "r²SCAN": 1.73, "r²SCAN+rVV10": 1.62, "RPBE": 2.05}}, "agreement_of_the_functionals": {"spread_of_the_barrier": "0.18 eV, or 10% of HSE06's barrier", "all_give_the_reaction_energy_one_sign": true}, "paths": {"HSE06": {"distance_along_it_angstrom": [0.0, 1.28, 2.82, 4.06, 5.4, 6.49, 7.72], "uncorrected_energy_eV": [0.0, 0.09, 0.25, 0.41, 1.76, 1.25, 1.16], "lengths_angstrom": {"Si117–O183": [1.67, 1.67, 1.67, 1.68, 1.85, 2.07, 2.08], "Si117–H236": [4.4, 3.57, 2.78, 2.57, 1.67, 1.49, 1.49], "O183–H237": [3.18, 2.39, 2.21, 2.01, 1.13, 0.96, 0.96], "H236–H237": [0.74, 0.74, 0.74, 0.74, 1.12, 2.01, 2.37]}}, "r²SCAN": {"distance_along_it_angstrom": [0.0, 1.09, 2.87, 4.57, 5.88, 7.01, 8.19], "uncorrected_energy_eV": [0.0, 0.01, 0.19, 0.43, 1.79, 1.33, 1.25], "lengths_angstrom": {"Si117–O183": [1.68, 1.68, 1.68, 1.68, 1.86, 2.09, 2.09], "Si117–H236": [4.4, 3.65, 2.96, 2.51, 1.66, 1.49, 1.49], "O183–H237": [3.18, 3.64, 2.41, 2.04, 1.13, 0.97, 0.97], "H236–H237": [0.74, 0.74, 0.73, 0.74, 1.13, 2.03, 2.38]}}}, "hydrogen's_vibrations_in_r²SCAN": {"moving_atoms_with_all_others_held": ["H236", "H237"], "harmonic_modes_per_cm": {"start": [291, 386, 533, 592, 625, 4440], "top": ["1187i", 549, 1094, 1169, 1727, 1926], "end": [456, 483, 978, 1114, 2104, 3578], "H₂ in the gas": [4437]}, "zero_point_energy_to_add_eV": {"barrier": {"H": -0.025, "D": -0.018}, "top_over_H₂_in_the_gas": {"H": 0.13, "D": 0.09}, "reverse_barrier": {"H": -0.139, "D": -0.099}, "reaction_energy": {"H": 0.114, "D": 0.081}}}, "rates": {"about": "Estimates as (kT/h) exp(−barrier/kT), with any zero-point term above, and with no entropy or tunnelling. They are for atoms that already lie as at that end, so the supply of a reactant isn't in them. A barrier under 0.15 eV has none, nor has a path with no top between its ends, or an end that is held or that lies over a dip. The isotope ratio is from the harmonic partition functions of the modes above. An error of 0.1 eV is a factor of 18 at 125 °C, and of 6 at 400 °C.", "forward at 125 °C": {"log10_per_second": {"HSE06": -8.9, "HISS": -10.9, "r²SCAN": -9.4, "r²SCAN+rVV10": -9.3, "RPBE": -8.7}, "spread_in_decades": 2.2, "rate_over_that_with_D_for_every_moving_H": 2.1}, "forward at 400 °C": {"log10_per_second": {"HSE06": 0.2, "HISS": -1.0, "r²SCAN": -0.1, "r²SCAN+rVV10": 0.0, "RPBE": 0.4}, "spread_in_decades": 1.4, "rate_over_that_with_D_for_every_moving_H": 2.0}, "reverse at 125 °C": {"log10_per_second": {"HSE06": 7.1, "HISS": 5.8, "r²SCAN": 7.7, "r²SCAN+rVV10": 7.7, "RPBE": 8.3}, "spread_in_decades": 2.5, "rate_over_that_with_D_for_every_moving_H": 3.9}, "reverse at 400 °C": {"log10_per_second": {"HSE06": 9.7, "HISS": 8.9, "r²SCAN": 10.1, "r²SCAN+rVV10": 10.1, "RPBE": 10.4}, "spread_in_decades": 1.5, "rate_over_that_with_D_for_every_moving_H": 2.5}}, "electrons_in_HSE06": {"gap of Si₀.₇₅Ge₀.₂₅, eV": 0.9, "start": {"iao_charges": {"H236": 0.02, "H237": -0.01, "Si117": 0.52, "O183": -0.9}}, "top": {"iao_charges": {"H236": -0.2, "H237": 0.33, "Si117": 0.39, "O183": -0.82}}, "end": {"iao_charges": {"H236": -0.12, "H237": 0.41, "Si117": 0.24, "O183": -0.8}}}, "ends_in_HSE06": {"start": [{"atom": "H236", "bonds_angstrom": {"H237": 0.741}}, {"atom": "H237", "bonds_angstrom": {"H236": 0.741}}, {"atom": "Si117", "bonds_angstrom": {"O183": 1.672, "Si113": 2.31, "Si119": 2.32, "Ge106": 2.377}, "bond_angles_degrees": [90.5, 103.9, 108.7, 108.7, 115.9, 127.2]}, {"atom": "O183", "bonds_angstrom": {"Si141": 1.648, "Si117": 1.672}, "bond_angles_degrees": [118.4]}], "end": [{"atom": "H236", "bonds_angstrom": {"Si117": 1.487}}, {"atom": "H237", "bonds_angstrom": {"O183": 0.964}}, {"atom": "Si117", "bonds_angstrom": {"H236": 1.487, "O183": 2.083, "Ge106": 2.353, "Si119": 2.36, "Si113": 2.368}}, {"atom": "O183", "bonds_angstrom": {"H237": 0.964, "Si141": 1.65, "Si117": 2.083}, "bond_angles_degrees": [113.3, 114.4, 125.3]}]}, "near_atoms_in_HSE06_angstrom": {"start": {"H237": [0.77, -2.23, 1.0], "H236": [1.17, -2.8, 1.26], "O183": [0.57, 0.79, 0.05], "Si117": [0.94, 0.57, -1.57], "Si141": [1.79, 1.22, 1.08], "O231": [-2.16, -1.13, -0.36], "O211": [-1.21, -1.54, 2.08], "N125": [2.19, -0.22, 1.95], "O185": [-1.08, 2.22, 1.83], "Si157": [-2.52, -1.08, 1.23], "Si119": [2.2, -1.38, -1.58], "H121": [-0.23, -3.32, -0.49], "O189": [-2.55, 2.34, -0.22], "O222": [3.29, -1.21, -0.35], "O230": [1.33, 2.47, 2.02], "Ge106": [-0.59, 0.51, -3.39], "Si113": [2.38, 2.37, -1.51], "N126": [3.04, 1.97, 0.09], "Si112": [0.8, -3.3, -1.56], "Si164": [0.04, 3.36, 1.6], "Si153": [3.45, -1.21, 1.27], "Si161": [1.51, -0.6, 3.51], "O212": [0.13, 3.94, 0.08], "O229": [0.51, 0.57, 3.99], "Si151": [-0.71, -2.68, 3.15], "O186": [0.65, -1.99, 3.72], "Si116": [-3.28, 2.44, -1.69], "O216": [3.38, -2.77, 1.68], "Si108": [-1.83, 2.53, -3.48], "O193": [-0.26, -4.2, 2.7], "O196": [3.07, -4.82, -0.06]}, "top, those over 0.1 Å from the start": {"H237": [0.0, 0.0, 0.0], "H236": [-0.25, -0.62, -0.9], "O183": [0.58, 0.95, 0.15], "Si117": [0.85, 0.43, -1.6], "Si141": [1.86, 1.29, 1.18], "O231": [-2.33, -1.19, -0.31], "Si157": [-2.6, -1.12, 1.28], "Si119": [2.29, -1.37, -1.63], "H121": [0.06, -3.19, -0.24], "O222": [3.35, -1.13, -0.38], "O230": [1.36, 2.51, 2.12], "Ge106": [-0.55, 0.5, -3.5], "Si112": [0.89, -3.27, -1.47], "O216": [3.28, -2.76, 1.59]}, "end, those over 0.1 Å from the start": {"H237": [0.18, -0.02, 0.87], "H236": [-0.79, 0.72, -1.16], "O183": [0.68, 0.68, 0.44], "Si117": [0.61, 0.58, -1.64], "Si141": [1.94, 1.27, 1.32], "O211": [-1.13, -1.52, 1.98], "N125": [2.33, -0.2, 2.14], "Si119": [2.06, -1.28, -1.54], "H121": [-0.09, -3.28, -0.26], "O222": [3.16, -1.06, -0.31], "O230": [1.38, 2.52, 2.19], "Ge106": [-0.48, 0.48, -3.72], "Si113": [2.23, 2.3, -1.43], "Si112": [0.79, -3.28, -1.46], "Si161": [1.58, -0.67, 3.62], "O229": [0.55, 0.49, 4.08], "O216": [3.32, -2.78, 1.59]}}, "other_routes_in_r²SCAN": ["Its top lies 0.02 eV under the given one's, and in it Si117–O183 doesn't change as named."], "run_times": ["r²SCAN relaxation in our DFT code (235 atoms): 61 s on 16 vCPUs (AMD EPYC).", "r²SCAN single point with a search for lower states in our DFT code, 4 runs (235 to 237 atoms): 123 to 553 s each on 16 vCPUs (AMD EPYC, Intel Xeon, Intel Xeon 6975P-C).", "sketches of the reaction's routes from a model of springs: 5 s on 2 vCPUs (Intel Xeon).", "searches for saddles and their ends with a learned potential, and not DFT (237 atoms): 26 s on one shared H100.", "r²SCAN single point in our DFT code, 4 runs (237 atoms): 35 to 58 s each on 16 vCPUs (AMD EPYC, Intel Xeon).", "r²SCAN relaxation of a reaction's end in our DFT code, 8 runs (237 atoms): 90 to 369 s each on 16 vCPUs (AMD EPYC, Intel Xeon, Intel Xeon 6975P-C).", "search of the reaction's routes with the learned potential PET-MAD (237 atoms): 507 s on 16 vCPUs (Intel Xeon).", "r²SCAN elastic band in our DFT code, 2 runs (237 atoms): 800 to 1,638 s each on 16 vCPUs (AMD EPYC, AMD EPYC 9755).", "HSE06 relaxation in our DFT code (235 atoms): 268 s on 16 vCPUs (AMD EPYC).", "HSE06 single point with a search for lower states in our DFT code (235 atoms): 37 s on one H200.", "HSE06 relaxation of a reaction's end in our DFT code, 2 runs (237 atoms): 306 to 593 s each on 16 vCPUs (AMD EPYC, Intel Xeon).", "HSE06 elastic band in our DFT code (237 atoms): 2,635 s on 32 vCPUs (AMD EPYC).", "HSE06 single point with a search for lower states in our DFT code, 3 runs (237 atoms): 34 s each on one H100.", "HISS single point with a search for lower states in our DFT code, 3 runs (237 atoms): 49 to 51 s each on one H100.", "HISS single point with a search for lower states in our DFT code (235 atoms): 57 s on one H200.", "RPBE single point with a search for lower states in our DFT code, 4 runs (235 to 237 atoms): 83 to 152 s each on 16 vCPUs (AMD EPYC, Intel Xeon).", "r²SCAN+rVV10 single point with a search for lower states in our DFT code, 4 runs (235 to 237 atoms): 108 to 512 s each on 16 vCPUs (AMD EPYC, Intel Xeon).", "r²SCAN displacements of hydrogen in our DFT code, 3 runs (237 atoms): 546 to 759 s each on 16 vCPUs (AMD EPYC, AMD EPYC 9755, Intel Xeon)."]}